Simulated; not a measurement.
{"formula": "Li3Ni3IO8", "space_group": "R-3m", "property": "magnetic ground state among collinear orders", "method": {"name": "r²SCAN+U (U = 2.4 eV on Ni)", "program": "dft", "known_error": "On oxides and halides with a U in our tests, it told rightly whether a magnet has a net moment or is an antiferromagnet in 158 of 184, missed measured ordered moments by 0.3 μB on average, and gave an order to 10 of 11 that really have none. Its competing phases and elements may have used any of our builds. Put on one zero, their energies agreed within 0.13 meV per atom in nine of ten, but about one magnetic run in fifty ended in another state."}, "notes": ["The moments are spins alone, and a site's is that within a sphere whose radius is about 0.4 of its atom's shortest bond.", "A label such as O1 counts that element's sites, in the structure's order.", "The values with spin–orbit coupling rest on a further run, with no atom moved and the spins started along c. All the others leave it out.", "In our tests on oxides of divalent Mn or Ni, the gap in r²SCAN with a U was mostly too narrow, by up to 1.8 eV."], "caution": "Some of these results are doubtful; see the notes after them.", "values": {"magnetic_order": "antiferromagnetic", "kind_of_order_is_decided_in_this_method": false, "net_moment_μB_per_formula_unit": 0.0, "site_moments_μB": {"Ni": [1.68, -1.68], "O1": [0.14, -0.14], "O2": [0.07, -0.07]}, "with_spin_orbit": {"sizes_of_spin_moments_μB": {"Ni": 1.68}}, "without_it_on_the_same_k_points": {"sizes_of_spin_moments_μB": {"Ni": 1.68}}, "list_of_orders": [{"order": "the ground state's order (spins opposed in none of the Ni–Ni pairs at 3.01 Å, all at 5.15 Å and none at 5.21 Å)", "energy_meV_per_magnetic_atom": -0.5}, {"order": "parallel spins", "energy_meV_per_magnetic_atom": 0}, {"order": "spins opposed in 1/3 of the Ni–Ni pairs at 3.01 Å, 2/3 at 5.15 Å and 2/3 at 5.21 Å", "energy_meV_per_magnetic_atom": 0.5}, {"order": "spins opposed in 2/3 of the Ni–Ni pairs at 3.01 Å, 1/3 at 5.15 Å and 1/3 at 5.21 Å", "energy_meV_per_magnetic_atom": 4.5}]}, "structure": {"cell": {"a": 6.016, "c": 14.534}, "sites": [["Li", "9d", 0.5, 0, 0.5], ["Ni", "9e", 0.5, 0, 0], ["I", "3a", 0, 0, 0], ["O", "6c", 0, 0, 0.2612], ["O", "18h", 0.1481, 0.8519, 0.0746]], "relaxed_in": "r²SCAN+U (U = 2.4 eV on Ni)", "starting_structure": "a calculated one from the Alexandria database"}, "ground_state": {"method": "r²SCAN+U", "program": "dft", "energy_above_hull_meV_per_atom": 55}, "notes_on_the_results": {"notes": ["By their coarse meshes of k-points, the list's energies can be several meV off.", "The magnetic order is undecided, since the lowest states are too close to rank with confidence. One of them has a net moment of 6.0 μB per formula unit, and the values are for another. Spins are parallel out to 3.01 Å, and opposed in all of the Ni–Ni pairs at 5.15 Å and in none at 5.21 Å. The spins form alternating (001) layers, 4.8 Å apart.", "This is the lowest state found from eight collinear starts. The list's distances and energies, per Ni, are from rougher runs with fewer k-points, on the structure relaxed from parallel spins. With the full k-points, and relaxed only where that promised a gain, this state lies 0.5 meV per Ni below parallel spins. Relaxing this order promised next to no gain, so its structure is the one to which the parallel start relaxed. The gap depends on the order: in r²SCAN+U and on the same k-points, another state, with a net moment of 6.0 μB per formula unit, has a gap that is 0.12 eV narrower. The list leaves out further states, from +4.6 up."]}}